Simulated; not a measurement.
{"material": "amorphous Si₅₂Ge₃₄Al₁₄ oxide", "family": "silicate glasses and oxynitrides", "design": {"base": "Si", "second": "Ge", "second_percent": 34, "third": "Al", "third_percent": 14, "fourth": null, "fourth_percent": 0, "nitrogen": 0}, "nominal_atomic_percent": {"Al": 4.78, "Ge": 11.6, "O": 65.87, "Si": 17.75}, "method": "One cell of this glass, which learned potentials quenched from the melt and DFT then relaxed. One cell's values scatter about the glass's. Springs kept the hot anions from pairing. So fast a quench leaves more disorder than a real glass has, and the composition may really crystallise or unmix. VASP then calculated the cells in r²SCAN+rVV10 at one k-point, without spin. A cell counts as relaxed if no force is over 0.15 eV/Å. A learned potential proposes how the ions follow a strain or a field, and directions in which it slides are pinned. That can leave one cell's modulus a fifth too high. The moduli are Voigt's averages, an upper bound. Neighbours are counted within 1.32 times the cation's usual distance to its three nearest anions, and their means are over the cations. The mean bond length averages each kind of bond's median. The formation energy is from the elements' crystals and molecules, whose runs had their own cutoff and k-meshes, with no correction. The electrons' responses are plain r²SCAN's. The spectrum is of independent electrons on a finer mesh, with the empty bands raised by HSE06's shift. Tauc's line is fitted where α is 30,000 to 200,000 per cm, and no gap is given where it ends well below the cells' lowest transitions. The index is at 633 nm, from ε∞ in a finite field, with that spectrum's dispersion.", "check_against_measurements": {"summary": "Against measurements on dense films and bulk glasses of oxides and oxynitrides, this method's mean error, and its root-mean-square error in a change, were: density 1% low and 5% (45 cases); Young's modulus 18% low and 21% (29 cases); index 1% high and 3% (34 cases); dielectric constant κ 3% low and 37% (76 cases); Tauc gap 13% low and 23% (31 cases, and 1 with no value). Over amorphous materials of all sorts, they were 1% high and 2% for 50 bond lengths, and 1% high and 13% for 53 coordination numbers. No formation energy or thermal conductivity was compared.", "properties": {"density": {"bar": "met", "least_change_taken_as_resolved": "12%"}, "Young's modulus": {"bar": "missed, with an error in a change of 21% (23% among films), against a bar of 11% and 64% for predicting no change", "least_change_taken_as_resolved": "26%"}, "refractive index": {"bar": "missed, with an error in a change of 4.1% among films, against a bar of 3.5% and 19% for predicting no change", "least_change_taken_as_resolved": "7%"}, "dielectric constant κ": {"bar": "missed, with an error in a change of 37% (45% among films), against a bar of 15% and 90% for predicting no change", "least_change_taken_as_resolved": "45%"}, "Tauc gap": {"bar": "missed, with an error in a change of 23%, against a bar of 9% and 39% for predicting no change", "least_change_taken_as_resolved": "26%"}, "mean bond length": {"bar": "missed, with an error in a change of 2.7% among films, against a bar of 2% and 22% for predicting no change", "least_change_taken_as_resolved": "4%"}, "mean coordination number": {"bar": "missed, with an error in a change of 13% (15% among films), against a bar of 10% and 69% for predicting no change", "least_change_taken_as_resolved": "17%"}}}, "atoms_in_the_cell": {"Al": 6, "Ge": 11, "O": 67, "Si": 18}, "density_g_per_cm3": 2.942, "youngs_modulus_gpa": 73.849, "mean_coordination": 4.029, "mean_bond_length_angstrom": 1.681, "formation_energy_ev_per_atom": -2.603, "bulk_modulus_gpa": 44.254, "shear_modulus_gpa": 30.22, "failures": [], "structure_from_the_learned_potential": {"cubic_cell_side_angstrom": 11.58, "positions_angstrom": {"Al": [[11.03, 6.418, 9.935], [7.922, 0.84, 1.72], [2.911, 5.163, 2.842], [11.57, 2.105, 10.572], [1.141, 7.238, 4.095], [3.307, 11.227, 3.249]], "Ge": [[4.08, 8.154, 3.187], [8.111, 4.937, 9.904], [2.697, 9.378, 0.604], [1.819, 4.903, 5.917], [11.293, 10.538, 7.314], [1.828, 0.943, 7.985], [7.932, 5.247, 1.463], [6.265, 7.251, 5.282], [0.924, 0.652, 5.07], [0.017, 7.212, 6.997], [11.212, 0.869, 2.181]], "O": [[10.893, 8.045, 10.614], [10.099, 10.987, 8.49], [9.555, 9.596, 3.713], [5.501, 3.157, 4.366], [5.52, 10.671, 10.038], [1.489, 8.178, 0.719], [7.852, 4.349, 11.549], [4.951, 10.999, 3.618], [7.333, 2.885, 6.294], [0.193, 6.028, 3.361], [10.0, 1.423, 10.325], [6.496, 8.863, 11.478], [4.813, 8.187, 4.766], [7.399, 9.267, 2.306], [3.905, 8.791, 11.132], [6.072, 5.602, 4.821], [0.243, 1.546, 3.676], [10.668, 8.296, 1.712], [11.496, 10.72, 2.241], [7.191, 6.352, 9.431], [4.604, 5.014, 2.67], [10.007, 4.35, 4.373], [2.459, 4.506, 4.397], [4.844, 3.137, 6.919], [9.759, 5.33, 9.721], [10.35, 6.414, 6.061], [7.234, 10.388, 4.734], [9.189, 1.746, 7.8], [2.091, 4.79, 1.377], [11.112, 8.851, 6.953], [5.344, 8.123, 9.14], [5.207, 7.776, 1.961], [9.592, 1.205, 1.755], [9.362, 4.225, 6.971], [2.17, 10.894, 11.572], [0.432, 3.713, 11.015], [7.125, 0.894, 3.205], [7.392, 6.827, 1.064], [6.531, 7.367, 6.978], [7.701, 7.82, 4.481], [0.489, 8.792, 3.926], [1.35, 10.826, 7.873], [0.435, 6.537, 8.508], [1.417, 6.766, 5.837], [9.438, 5.706, 2.173], [0.866, 1.717, 9.159], [11.126, 11.393, 5.785], [7.783, 0.274, 9.423], [2.193, 11.202, 4.539], [2.766, 4.698, 7.318], [1.629, 1.642, 6.363], [2.735, 7.002, 3.271], [5.027, 5.585, 8.15], [3.471, 1.014, 8.576], [2.9, 0.803, 2.037], [5.533, 1.621, 10.132], [7.627, 3.631, 8.846], [3.924, 3.516, 9.349], [0.653, 1.322, 0.677], [3.051, 1.772, 11.127], [11.255, 3.942, 1.934], [3.205, 9.549, 2.37], [0.27, 4.228, 6.256], [0.065, 6.078, 0.201], [5.806, 0.922, 5.578], [7.036, 0.422, 0.344], [7.112, 4.306, 2.664]], "Si": [[5.802, 4.542, 3.601], [5.325, 9.121, 10.403], [9.301, 0.718, 9.056], [6.655, 8.199, 1.339], [3.992, 1.959, 9.796], [6.507, 0.349, 10.404], [6.264, 0.051, 4.276], [4.189, 4.227, 7.92], [5.849, 2.523, 5.811], [8.366, 3.089, 7.501], [7.985, 9.281, 3.839], [10.607, 4.984, 3.008], [0.641, 4.567, 0.755], [2.279, 0.831, 0.586], [6.018, 6.827, 8.43], [10.372, 4.789, 5.892], [10.948, 9.352, 2.934], [11.525, 7.755, 0.467]]}}, "structure_relaxed_by_dft": {"cubic_cell_side_angstrom": 11.273, "positions_angstrom": {"Al": [[10.751, 5.51, 9.647], [7.488, 1.5, 2.035], [3.117, 5.148, 2.859], [11.251, 2.448, 10.384], [1.057, 7.182, 3.986], [2.884, 10.792, 3.039]], "Ge": [[4.052, 8.182, 3.109], [7.751, 4.513, 9.393], [2.467, 9.32, 0.2], [1.656, 4.733, 5.755], [11.071, 10.293, 7.342], [1.835, 1.136, 7.925], [7.663, 4.768, 1.267], [6.526, 6.791, 4.941], [0.883, 0.753, 5.076], [11.173, 6.932, 6.91], [10.863, 1.249, 2.226]], "O": [[10.204, 6.918, 10.505], [10.001, 10.673, 8.659], [9.239, 9.716, 3.46], [5.304, 2.82, 4.24], [5.507, 10.397, 10.151], [0.979, 8.595, 10.996], [7.327, 4.027, 11.031], [4.489, 10.054, 3.505], [7.015, 1.958, 6.108], [11.166, 6.066, 3.455], [9.762, 1.596, 10.279], [6.381, 8.104, 10.956], [4.991, 7.522, 4.473], [7.127, 8.881, 2.113], [3.711, 8.566, 10.543], [6.644, 5.074, 4.589], [0.251, 1.761, 3.766], [10.341, 8.369, 1.503], [11.234, 10.796, 2.133], [7.016, 6.052, 9.056], [4.802, 4.928, 2.731], [9.505, 4.242, 4.095], [2.429, 4.416, 4.277], [4.663, 2.981, 6.706], [9.457, 4.469, 9.226], [9.826, 6.192, 6.065], [6.845, 9.791, 4.621], [9.109, 1.635, 7.696], [2.499, 4.556, 1.35], [10.881, 8.615, 6.954], [5.361, 8.053, 8.604], [4.804, 7.728, 1.642], [9.226, 1.724, 2.068], [8.728, 3.901, 6.484], [2.283, 11.004, 11.064], [0.369, 4.226, 10.727], [6.562, 0.657, 3.224], [6.898, 6.271, 1.553], [6.794, 7.102, 6.619], [7.928, 7.472, 4.149], [0.436, 8.75, 3.753], [1.427, 10.69, 7.868], [0.407, 6.088, 8.305], [1.275, 6.594, 5.716], [9.277, 5.214, 1.649], [0.878, 2.085, 8.988], [10.797, 11.202, 5.856], [7.643, 0.29, 9.367], [2.054, 10.9, 4.51], [2.571, 4.483, 7.182], [1.7, 1.764, 6.274], [2.7, 6.949, 3.275], [4.906, 5.593, 7.5], [3.463, 1.208, 8.526], [2.848, 0.938, 2.084], [5.475, 1.706, 10.074], [7.08, 3.279, 8.364], [4.083, 3.728, 9.16], [0.663, 1.692, 0.716], [3.034, 2.214, 10.994], [0.079, 3.917, 2.038], [2.726, 9.31, 2.003], [0.078, 4.048, 5.979], [0.729, 6.335, 0.952], [5.04, 0.516, 5.369], [6.975, 0.719, 0.608], [7.009, 3.467, 2.378]], "Si": [[5.893, 4.108, 3.518], [5.243, 8.815, 10.035], [9.157, 0.738, 9.055], [6.371, 7.746, 1.237], [4.015, 2.199, 9.692], [6.429, 0.448, 10.414], [5.783, 10.933, 4.189], [4.102, 4.2, 7.616], [5.47, 2.068, 5.66], [7.999, 2.66, 7.167], [7.819, 8.986, 3.587], [10.311, 4.876, 2.855], [0.986, 4.736, 0.928], [2.274, 1.126, 0.615], [6.002, 6.7, 7.969], [9.862, 4.612, 5.643], [10.652, 9.387, 2.735], [11.139, 7.579, 0.337]]}}, "run_times": ["melt and quench on the learned potential PET-MAD-S 1.6 (with VASP's single points, to correct its pressure), 6 runs (99 to 102 atoms): 4,129 to 6,380 s each on 4 vCPUs (AMD EPYC, Intel Xeon).", "r²SCAN+rVV10 relaxation in VASP, 6 runs (99 to 102 atoms): 638 to 4,303 s each on 16 vCPUs (AMD EPYC, Intel Xeon).", "r²SCAN response to a field in VASP, 4 runs (99 to 100 atoms): 1,076 to 2,387 s each on 16 vCPUs (AMD EPYC, Intel Xeon).", "r²SCAN response to a field in VASP (again, by damped steps, as the Born charges had missed their sum rule), 2 runs (100 atoms): 2,668 to 7,215 s each on 16 vCPUs (AMD EPYC).", "r²SCAN+rVV10 force constants in VASP, 4 runs (99 to 100 atoms): 1,244 to 1,796 s each on 16 vCPUs (AMD EPYC).", "r²SCAN+rVV10 elastic constants in VASP, 5 runs (99 to 102 atoms): 1,413 to 3,237 s each on 16 vCPUs (AMD EPYC, Intel Xeon).", "HSE06 levels in VASP, 4 runs (99 to 100 atoms): 159 to 360 s each on 16 vCPUs (AMD EPYC, Intel Xeon).", "r²SCAN optical spectrum in VASP, 4 runs (99 to 100 atoms): 449 to 1,017 s each on 16 vCPUs (AMD EPYC, Intel Xeon).", "r²SCAN+rVV10 elastic constants in VASP, with no result: 2,409 s on 16 vCPUs (Intel Xeon)."]}